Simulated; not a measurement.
{"reaction": "[Si(OH)₄] + C₂H₄O₃ ⇌ [Si(C₂H₂O₃)(OH)₂(H₂O)] + H₂O", "what": "Exchange of hydroxide, oxide or water for C₂H₄O₃, to give Si(IV) with 1 × glycolate, at a net charge of 0", "ligand": {"name": "glycolate", "as_a_neutral_molecule": "C₂H₄O₃", "SMILES_without_its_movable_protons,_and_with_its_donors_numbered": "[O-:1]CC([O-:2])=[O:3]"}, "about": "An equilibrium in water at 25 °C and infinite dilution, of the sort that decides what wet etches, cleans and polishes dissolve and keep in solution. A complex here has one central atom, and is given in its lowest form found, with whatever number of bound waters that has. Ions and ligands are crossed to fill series, so many of these species would really precipitate, polymerise or react further, or form too slowly to be seen, and none of that is considered.", "series": ["Exchange of hydroxide, oxide or water for C₂H₄O₃, to give M(IV) with 1 × glycolate, at a net charge of 0", "Exchange of hydroxide, oxide or water for L, with a charge of 0, to give Si(IV) with 1 × L, at a net charge of 0", "Exchange of hydroxide, oxide or water for C₂H₄O₃, to give Si(IV) with n × glycolate, at a net charge of 0", "Exchange of hydroxide, oxide or water for C₂H₄O₃, to give Si(IV) with 1 × glycolate, at a net charge of q"], "method": {"solvent": "There are two models of the water, both inside a continuum. The fuller one gives each solute 12 explicit outer waters, beyond any that are bound to its centre. The other has no outer waters. The continuum has no hydrogen bonds, and hydrates small or highly charged ions too weakly, so without outer waters a reaction that neutralises charge is often too favourable by many powers of ten.", "structures": "The learned potential OrbMol-v2, with a cheap continuum and corrections from DFT, searched the number of bound waters, the donors, the protons' places, the shape and the conformation. The lowest forms were then relaxed in B3LYP-D4 by PySCF, in C-PCM water with SMD's radii, with def2-SVP on H to F, def2-TZVP on heavier atoms (less the main groups' f functions), and diffuse functions on N, chalcogens and halogens. They were ranked by their free energy in ωB97M-V, the main method, less 8 kJ/mol for each bound water, which is our estimate of its gain from outer waters. The lowest was given outer waters, as were any close second and any likely form with one or two more bound waters, which may last only among outer ones. The lowest of those was then taken, by that method and the potential's vibrations, or by DFT's own where those were in doubt. It's used in every method. The model with no outer waters uses the form from which that cluster was begun, which needn't be its own lowest. Except under its clusters, a species is described below as it is with no outer waters.", "outer_waters": "The learned potential searched about 250 arrangements of the outer waters on that form, and B3LYP-D4 relaxed the whole of the likeliest cluster in which the solute keeps its protons and ligands. Its vibrations are from one-sided differences of DFT's forces, less the potential's estimate of their anharmonic error. A solute X has the chemical potential of X(H₂O)₁₂, less that of (H₂O)₁₂ at a twelfth of the liquid's concentration. One minimum so stands for the liquid's many arrangements. Bound waters may come off as it relaxes, which leaves more than 12 outer ones, and those further ones are subtracted at water's own chemical potential. The solute's conformation isn't searched again among the waters, so it may keep an inner hydrogen bond that they would really open. A free ligand, or an ion with only water's ligands, usually has the mean of two or three independent searches. Any CCSD(T) value with outer waters is ωB97M-V's, plus what CCSD(T) changes in the reaction without them, in which each proton is for this counted as H₃O⁺ less H₂O. There is none if a species has another form among the waters.", "free_energies": "All methods share the terms for nuclear motion: a rigid rotor with B3LYP-D4's unscaled harmonic vibrations, from differences of its forces, with Grimme's free-rotor entropy for modes under about 100 cm⁻¹. Small imaginary wavenumbers, which waters' nearly free turns often give, count as real. The terms include the spin's multiplicity and the symmetry number, which for a complex and its clusters is that of its donors on the nearest ideal polyhedron, halved if it's chiral and its ligand isn't. A linear complex has the whole molecule's, if that is larger. Other forms, conformers and orbital degeneracy aren't counted. Solutes are at 1 mol/L, and water is the pure liquid.", "energies": "Final energies are single points by PySCF, in the def2-TZVPD basis with density fitting, in SMD's continuum of water at 25 °C, with SMD18's radii for Br and I and at least 2 Å for each metal. Elements past Kr have def2's scalar-relativistic core potentials, and there is no other relativity, no spin–orbit coupling and no counterpoise correction. The second continuum is C-PCM, with 1.2 times the van der Waals radii (1.32 Å for H, and at least 2.4 Å for metals) and no surface tensions. The values in a vacuum are on the same structures. There most ions with two or more negative charges don't bind their last electrons, which only the basis holds in. CCSD(T) is a composite estimate of its basis limit in a vacuum, with ωB97M-V's solvation energy added: Hartree–Fock in quadruple zeta, MP2's correlation extrapolated from triple and quadruple zeta (both by PySCF), and Psi4's DLPNO-CCSD(T) less its local MP2 in triple zeta, with its normal cut-offs, but for a tight one on pairs and looser ones on triples. The bases are jun-cc-pV(n+d)Z for H, B to F and Al to Cl, cc-pwCVnZ for the d block, and aug-cc-pwCVnZ less its highest diffuse shell for the heavier p block, with core potentials from Cu on. The d block's outer cores and the heavier p block's d shells are correlated, and other cores are frozen. On 14 small reactions of ours, the local approximation was 0.014 eV (0.6% of their mean size) from canonical CCSD(T) on average, and at most 0.04 eV (3%), and bound every complex a little too weakly.", "water": "With outer waters, a water molecule's chemical potential is the step from (H₂O)₁₂ to (H₂O)₁₃, by the means of about 16 searches of each. Without them, it's that of one molecule in the continuum, at 55.34 mol/L.", "properties": "Charges, spins and Wiberg's bond orders are of ωB97M-V's orbitals in SMD, in intrinsic atomic orbitals that are built on the free atoms' Hartree–Fock orbitals. The frontier levels are that calculation's too, where the lowest empty one is often a diffuse state, and the dipole is about the centre of mass.", "tests": "Of 464 species that were searched again with twice the starts, 13 came out over 14 kJ/mol lower with outer waters, which is 2.5 powers of ten in a constant, and 13 as much higher. The largest fall was 25 kJ/mol. Of 925 searches of outer waters on ions that had several, 1 ended over 25 kJ/mol above their middle one, or the lower of two. Such a stray is left out, but wouldn't be noticed in a complex with a ligand, which nearly always has only one. In 189 reactions with no outer waters, ωB97M-V/def2-QZVPPD was 2.9 kJ/mol from the main method on average (4.2% of their free energies' mean size). In 189 reactions with no outer waters, ωB97M-V by Psi4 was 0.9 kJ/mol from the main method on average (1.3% of their free energies' mean size).", "runs": "The runs below include those on rival forms, whose warnings needn't apply to the forms that are used."}, "results": [{"model": "with 12 outer waters", "equation": "[Si(OH)₄] + C₂H₄O₃ ⇌ [Si(C₂H₂O₃)(OH)₂(H₂O)] + H₂O", "known_error": "We found too few measured constants of this sort to check it. As a rough guide, this is the check of our binding constants. Against 553 binding constants that were measured, or follow from measured constants, ωB97M-V's values with 12 outer waters were 2.5 powers of ten off on average (50% of their mean size), with a mean error of +1.8.", "scatter": "Independent searches of one solute's outer waters scatter by about 6 kJ/mol, which here is a standard deviation of about 1.3 in the value.", "log₁₀ K of exchange": {"ωB97M-V": -0.1, "PBE0-D3(BJ)": -0.6, "r²SCAN-D4": -0.4, "CCSD(T)": -0.3}, "agreement": "The 4 methods agree in sign, and span 0.5. They share the structures and the model of the water, whose errors aren't in that spread."}, {"model": "with no outer waters", "equation": "[Si(OH)₄] + C₂H₄O₃ ⇌ [Si(C₂H₂O₃)(OH)₂(H₂O)] + H₂O", "known_error": "We found too few measured constants of this sort to check it. As a rough guide, this is the check of our binding constants. Against 553 binding constants that were measured, or follow from measured constants, ωB97M-V's values with no outer waters were 9.3 powers of ten off on average (185% of their mean size), with a mean error of +9.3.", "log₁₀ K of exchange": {"ωB97M-V": -4.2, "PBE0-D3(BJ)": -4.7, "r²SCAN-D4": -4.7, "LC-ωPBE-D3(BJ)": -4.1, "CCSD(T)": -4.4}, "agreement": "The 5 methods agree in sign, and span 0.6, or 14% of ωB97M-V's value. They share the structures and the model of the water, whose errors aren't in that spread.", "in_another_continuum": {"ωB97M-V in C-PCM": -4.9}}], "free_energy's_parts_kJ_per_mol": {"ωB97M-V energy in a vacuum": 32.0, "ωB97M-V SMD solvation": -25.7, "B3LYP-D4 nuclear motion, with spin and symmetry": 17.8, "total with no outer waters": 24.2, "ωB97M-V change to the model with outer waters": -23.4, "total with 12 outer waters": 0.8}, "species": [{"species": "[Si(OH)₄]", "spin": "singlet", "coordination_number": 4, "shape": "tetrahedral", "bonds_to_the_centre": [{"donor": "OH", "B3LYP-D4_lengths_Å": [1.635, 1.635, 1.635, 1.635], "ωB97M-V_bond_orders": [0.75, 0.75, 0.75, 0.75]}], "ωB97M-V_charges_e": {"Si": 1.97, "OH, on average": -0.49}, "most_positive_proton": {"on": "O", "ωB97M-V_charge_e": 0.426, "B3LYP-D4_bond_length_Å": 0.969}, "ωB97M-V_levels_eV": {"highest filled": -11.396, "lowest empty": 0.559}, "ωB97M-V_dipole_D": 0.03, "ωB97M-V_SMD_solvation_energy_kJ_per_mol": -68.9, "CCSD_T1_diagnostic": 0.011, "B3LYP-D4_zero_point_energy_kJ_per_mol": 148.4, "B3LYP-D4_symmetric_stretch_of_the_bonds_to_the_centre_cm⁻¹": 768, "symmetry_number": 12, "searched": {"relaxations by the learned potential": 264, "constitutions ranked by DFT": 4, "forms that DFT began to relax": 3}, "its_clusters_with_outer_waters": [{"hydrogen_bonds_given_to_the_outer_waters": 4, "hydrogen_bonds_taken_from_them": 5, "ωB97M-V_charge_on_them_e": 0.13, "B3LYP-D4_bonds_to_the_centre_Å": {"OH": [1.63, 1.635, 1.639, 1.642]}, "ωB97M-V_chemical_potential_less_that_with_no_outer_waters_kJ_per_mol": 4.4}, {"hydrogen_bonds_given_to_the_outer_waters": 4, "hydrogen_bonds_taken_from_them": 4, "ωB97M-V_charge_on_them_e": 0.17, "B3LYP-D4_bonds_to_the_centre_Å": {"OH": [1.634, 1.635, 1.635, 1.64]}, "ωB97M-V_chemical_potential_less_that_with_no_outer_waters_kJ_per_mol": -0.4}, {"hydrogen_bonds_given_to_the_outer_waters": 4, "hydrogen_bonds_taken_from_them": 4, "ωB97M-V_charge_on_them_e": 0.17, "B3LYP-D4_bonds_to_the_centre_Å": {"OH": [1.622, 1.634, 1.637, 1.65]}, "ωB97M-V_chemical_potential_less_that_with_no_outer_waters_kJ_per_mol": -0.3}]}, {"species": "C₂H₄O₃", "spin": "singlet", "the_ligands'_movable_protons_are_on": {"alcohol O": 1, "carboxyl O": 1}, "most_positive_proton": {"on": "O", "ωB97M-V_charge_e": 0.424, "B3LYP-D4_bond_length_Å": 0.982}, "ωB97M-V_most_negative_donor's_charge_e": -0.62, "ωB97M-V_levels_eV": {"highest filled": -10.455, "lowest empty": 0.948}, "ωB97M-V_dipole_D": 5.84, "ωB97M-V_SMD_solvation_energy_kJ_per_mol": -55.4, "CCSD_T1_diagnostic": 0.0144, "B3LYP-D4_zero_point_energy_kJ_per_mol": 174.5, "symmetry_number": 1, "searched": {"relaxations by the learned potential": 132, "constitutions ranked by DFT": 1, "forms that DFT began to relax": 4}, "its_clusters_with_outer_waters": [{"hydrogen_bonds_given_to_the_outer_waters": 2, "hydrogen_bonds_taken_from_them": 3, "ωB97M-V_charge_on_them_e": 0.04, "ωB97M-V_chemical_potential_less_that_with_no_outer_waters_kJ_per_mol": 9.9}, {"hydrogen_bonds_given_to_the_outer_waters": 2, "hydrogen_bonds_taken_from_them": 3, "ωB97M-V_charge_on_them_e": 0.03, "ωB97M-V_chemical_potential_less_that_with_no_outer_waters_kJ_per_mol": 11.9}, {"hydrogen_bonds_given_to_the_outer_waters": 2, "hydrogen_bonds_taken_from_them": 4, "ωB97M-V_charge_on_them_e": 0.0, "ωB97M-V_chemical_potential_less_that_with_no_outer_waters_kJ_per_mol": 14.1}]}, {"species": "[Si(C₂H₂O₃)(OH)₂(H₂O)]", "spin": "singlet", "coordination_number": 5, "shape": "trigonal bipyramidal", "opposite_each_other": ["H₂O and carboxyl O of C₂H₂O₃"], "bonds_to_the_centre": [{"donor": "alcohol O of C₂H₂O₃", "B3LYP-D4_lengths_Å": [1.668], "ωB97M-V_bond_orders": [0.68]}, {"donor": "carboxyl O of C₂H₂O₃", "B3LYP-D4_lengths_Å": [1.784], "ωB97M-V_bond_orders": [0.51]}, {"donor": "OH", "B3LYP-D4_lengths_Å": [1.644, 1.647], "ωB97M-V_bond_orders": [0.74, 0.73]}, {"donor": "H₂O", "B3LYP-D4_lengths_Å": [1.959], "ωB97M-V_bond_orders": [0.35]}], "ωB97M-V_charges_e": {"Si": 1.9, "C₂H₂O₃": -1.15, "OH, on average": -0.49, "H₂O": 0.23}, "most_positive_proton": {"on": "O", "ωB97M-V_charge_e": 0.455, "B3LYP-D4_bond_length_Å": 0.974}, "ωB97M-V_levels_eV": {"highest filled": -10.445, "lowest empty": 0.641}, "ωB97M-V_dipole_D": 11.59, "ωB97M-V_SMD_solvation_energy_kJ_per_mol": -119.1, "CCSD_T1_diagnostic": 0.0133, "B3LYP-D4_zero_point_energy_kJ_per_mol": 266.4, "symmetry_number": 1, "searched": {"relaxations by the learned potential": 176, "constitutions ranked by DFT": 19, "forms that DFT began to relax": 9}, "other_forms": [{"form": "[Si(C₂H₃O₃)(OH)₃]", "spin": "singlet", "shape": "tetrahedral", "donors": {"alcohol O of C₂H₃O₃": 1, "OH": 3}, "the_ligands'_movable_protons_are_on": {"carboxyl O": 1}, "free_energy_above_it_with_no_outer_waters_kJ_per_mol": {"ωB97M-V": -13.3, "PBE0-D3(BJ)": -13.3, "r²SCAN-D4": -13.8, "LC-ωPBE-D3(BJ)": -11.4}}], "B3LYP-D4_harmonic_wavenumbers_cm⁻¹": "87 94 142 179 215 280 290 329 330 357 378 387 421 495 558 569 595 705 756 771 847 869 900 942 955 1018 1113 1231 1312 1349 1429 1597 1746 3057 3113 3713 3780 3810 3817", "B3LYP-D4_atoms_Å": "Si 0.000 0.000 0.000; O -0.112 -1.260 1.086; C -0.345 -2.544 0.529; C -0.477 -2.386 -0.977; O -0.314 -1.134 -1.341; O -0.705 -3.301 -1.754; H -1.270 -2.983 0.934; H 0.493 -3.226 0.750; O 1.477 0.431 -0.580; O 0.291 1.155 1.555; O -1.287 0.987 -0.288; H -0.516 1.500 1.979; H -1.851 0.738 -1.035; H 1.934 1.164 -0.144; H 0.857 0.812 2.270", "forms_compared_with_outer_waters": {"about": "Each is from its own search, and as DFT left it. Their free energies are by ωB97M-V and the learned potential's vibrations, and are unsure by about 10 kJ/mol. ", "forms": [{"form": "[Si(C₂H₂O₃)(OH)₂(H₂O)]", "spin": "singlet", "shape": "trigonal bipyramidal", "donors": {"alcohol O of C₂H₂O₃": 1, "carboxyl O of C₂H₂O₃": 1, "OH": 2, "H₂O": 1}, "free_energy_kJ_per_mol": 0}, {"form": "[Si(C₂H₃O₃)(OH)₃]", "spin": "singlet", "shape": "tetrahedral", "donors": {"alcohol O of C₂H₃O₃": 1, "OH": 3}, "the_ligands'_movable_protons_are_on": {"carboxyl O": 1}, "free_energy_kJ_per_mol": 7}]}, "its_clusters_with_outer_waters": [{"hydrogen_bonds_given_to_the_outer_waters": 4, "hydrogen_bonds_taken_from_them": 5, "ωB97M-V_charge_on_them_e": 0.15, "B3LYP-D4_bonds_to_the_centre_Å": {"alcohol O of C₂H₂O₃": [1.676], "carboxyl O of C₂H₂O₃": [1.827], "OH": [1.662, 1.663], "H₂O": [1.819]}, "ωB97M-V_chemical_potential_less_that_with_no_outer_waters_kJ_per_mol": -19.2}], "the_first_cluster's_B3LYP-D4_atoms_Å": "Si 0.000 0.000 0.000; O -0.555 -1.226 0.998; C -1.069 -2.394 0.388; C -0.937 -2.222 -1.113; O -0.343 -1.107 -1.413; O -1.348 -3.031 -1.945; H -2.130 -2.540 0.651; H -0.505 -3.287 0.705; O 1.595 0.091 -0.461; O 0.316 1.020 1.473; O -1.028 1.172 -0.579; H -0.465 1.277 2.070; H -1.398 1.027 -1.491; H 2.071 0.931 -0.234; H 1.088 0.716 2.086; O -1.696 1.667 2.984; H -1.526 2.492 3.464; H -2.373 1.894 2.296; O -1.939 0.967 -3.104; H -1.859 0.078 -3.550; H -2.838 1.280 -3.286; O 1.031 -1.171 -5.065; H 1.508 -2.012 -5.007; H 1.440 -0.591 -4.369; O 3.181 -1.596 1.133; H 2.714 -1.094 0.430; H 4.118 -1.567 0.886; O 3.771 2.542 2.440; H 3.488 3.325 2.936; H 3.403 2.662 1.532; O 0.327 3.563 -0.876; H -0.260 2.801 -0.657; H -0.091 4.347 -0.489; O -1.601 -1.439 -4.301; H -0.665 -1.368 -4.614; H -1.548 -2.066 -3.548; O 2.738 2.538 -0.106; H 1.922 3.041 -0.356; H 3.376 2.709 -0.816; O 0.264 2.631 -3.559; H 0.312 3.109 -2.706; H -0.554 2.090 -3.480; O 2.278 0.300 2.947; H 2.872 1.087 2.860; H 2.708 -0.409 2.412; O -3.271 2.031 0.805; H -3.457 2.950 0.558; H -2.501 1.766 0.251; O 2.063 0.553 -3.229; H 1.908 0.277 -2.302; H 1.461 1.327 -3.354"}], "run_times": ["a search by a learned potential (OrbMol-v2, with a cheap continuum), with single points by B3LYP-D4 in C-PCM water in PySCF, 3 runs (3 to 15 atoms): 18 to 80 s each on 8 vCPUs (AMD EPYC, Intel Xeon).", "relaxation of the likeliest forms by B3LYP-D4 in C-PCM water, in PySCF, 3 runs (3 to 9 atoms): 17 to 101 s each on 4 vCPUs (AMD EPYC).", "a search by a learned potential (OrbMol-v2, with a cheap continuum), with single points and forces by B3LYP-D4 in C-PCM water in PySCF, 2 runs (15 to 21 atoms): 92 to 484 s each on 8 vCPUs (AMD EPYC, Intel Xeon).", "vibrations by B3LYP-D4 in C-PCM water, in PySCF, 3 runs (3 to 9 atoms): 5 to 109 s each on 4 vCPUs (AMD EPYC).", "def2-TZVPD single points in PySCF, in four functionals in SMD water, and in ωB97M-V also in C-PCM and a vacuum, 12 runs (3 to 15 atoms): 11 to 403 s each on 4 vCPUs (AMD EPYC).", "a search for forms with more bound waters by a learned potential (OrbMol-v2, with a cheap continuum), with single points by B3LYP-D4 in C-PCM water in PySCF, 2 runs (15 to 21 atoms): 43 to 92 s each on 8 vCPUs (AMD EPYC, Intel Xeon).", "a search of outer waters by a learned potential (OrbMol-v2, with a cheap continuum), 8 runs (45 to 51 atoms): 643 to 1,151 s each on 32 vCPUs (AMD EPYC).", "relaxation with outer waters by B3LYP-D4 in C-PCM water, in PySCF, 8 runs (45 to 51 atoms): 370 to 801 s each on 16 vCPUs (AMD EPYC, Intel Xeon).", "vibrations with outer waters by B3LYP-D4 in C-PCM water, in PySCF, 8 runs (45 to 51 atoms): 1,275 to 2,309 s each on 32 vCPUs (AMD EPYC, Intel Xeon).", "def2-TZVPD single points in PySCF, in three functionals in SMD water, 8 runs (45 to 51 atoms): 509 to 938 s each on 16 vCPUs (AMD EPYC, Intel Xeon).", "relaxation of the likeliest forms by B3LYP-D4 in C-PCM water, in PySCF (18 atoms): 772 s on 8 vCPUs (AMD EPYC).", "vibrations by B3LYP-D4 in C-PCM water, in PySCF, 2 runs (15 atoms): 149 to 193 s each on 16 vCPUs (AMD EPYC, Intel Xeon)."]}